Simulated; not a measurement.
{"formula": "Y3CuO6", "space_group": "P-1", "property": "spin–orbit splittings at the band edges", "method": {"name": "r²SCAN with spin–orbit coupling", "program": "dft", "known_error": "In our tests on 11 semiconductors with no atom heavier than tellurium, r²SCAN's split-off energies were typically 5% under the measured ones (in Carrier and Wei, arXiv:cond-mat/0403409), while its gaps are usually too narrow, and its spin splittings have had only one test against measurement (Sakano et al., arXiv:1205.3005)."}, "notes": ["The bands, and so the gap, were made self-consistent with spin–orbit coupling, with no atom moved.", "The crystal has an inversion, which with time reversal keeps every level twofold, so no band's spins are split.", "Coordinates of k are in the reciprocal axes of the conventional cell.", "The remaining notes are on the crystal's structure and ground state.", "In our tests on oxides and fluorides of Cu or Ag that is beyond divalent, the gap in r²SCAN was typically 45 to 65% narrower than HSE06's, which may itself be too wide."], "values": {"r²SCAN_gap_without_the_coupling_eV": 1.13, "r²SCAN_gap_with_the_coupling_eV": 1.13, "valence_top_at": "Γ", "conduction_bottom_at": "zone-boundary point k = (0, 0.5, 0)", "valence_spin_splitting_meV": 0, "valence_spin_splitting_coefficient_α_eV_Å": 0, "conduction_spin_splitting_meV": 0, "conduction_spin_splitting_coefficient_α_eV_Å": 0}, "structure": {"cell": {"a": 3.578, "b": 5.394, "c": 6.826, "alpha": 91.11, "beta": 102.28, "gamma": 91.51}, "sites": [["Y", "1a", 0, 0, 0], ["Y", "2i", 0.3908, 0.468, 0.73], ["Cu", "1b", 0, 0, 0.5], ["O", "2i", 0.1236, 0.8049, 0.3019], ["O", "2i", 0.15, 0.2904, 0.3881], ["O", "2i", 0.4798, 0.7428, 0.9788]], "relaxed_in": "r²SCAN", "starting_structure": "a calculated one from the Open Quantum Materials Database"}, "ground_state": {"method": "r²SCAN", "program": "dft", "energy_above_hull_meV_per_atom": 20, "magnetic_order": "none"}, "notes_on_the_results": {"notes": ["Without the coupling, neither edge is a threefold level that lies clear of the other bands, so no split-off energy is given."]}, "run_times": {"this_property": ["r²SCAN+SOC single point with band energies (10 atoms, 84 k-points, with a search for the band edges): 97 s on 16 vCPUs (Intel Xeon)."]}}